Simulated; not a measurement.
{"formula": "Ca2CuF6", "space_group": "P4_2/mnm", "property": "orbital make-up of the electronic states", "method": {"name": "r²SCAN+U (U = 3 eV on Cu), with Löwdin's projections of the states", "program": "our DFT code", "known_error": "In our tests on eleven compounds of Cr to Ni, VASP's U, which acts on other orbitals than our DFT code's, gave the d states 1 to 9 points more of the valence edge, in one made the lowest empty state another band's, and moved the d states' centre up by up to 0.4 eV and the anion's p down by up to 0.6 in the five where those were compared, while another choice of orbitals often changes a share by 10 to 60% of itself."}, "notes": ["Our DFT code projects the states on free atoms' orbitals, made orthogonal by Löwdin's method, and our own script averages over energy, so counts and shares are approximate.", "A shell's centre is the mean energy of the middle 80% of its filled states, over all its element's atoms, and its marks are the means around their 10% and 90% points. Its count includes its share of the bonds, so a formally empty shell has one too.", "What a shell has below the lowest energy that is counted, as in the 2s bands of N, O and F, is left out, so its count can be short.", "Energies are from the valence-band top, and states are counted down to −12 eV. A shell may have gaps between its marks, so its centre is a mean and needn't be a level. Weight in a distant band can pull a mark far out, and the centre too.", "The U lowers the filled states of the shell that it acts on and raises the empty ones, so these figures depend on its size.", "The shares of the highest filled and the lowest empty state are means over any states that are degenerate with them. Those within 0.3 eV can differ, since a flatter band nearby can outweigh that state.", "The rest of the states lies in shells that aren't named, such as most elements' outer s, or in no orbital, as between the atoms. Most metals' empty p shells aren't projected on, so their neighbours' counts and shares take in part of that weight.", "The empty d shell of Ca is projected on for the shares, and not for the counts.", "The d shell of Ca is wide enough to take in part of the neighbours' states, so its weight in the filled states can be too high.", "The remaining notes are on the crystal's structure and ground state.", "In our tests on five chlorides and bromides, the gap in r²SCAN with a U was up to 1.5 eV too narrow. We have tested no fluoride, whose gap may be several eV too narrow.", "r²SCAN+U can choose the wrong magnetic order, or give one to a crystal that really has none."], "caution": "The crystal's structure or ground state is in some doubt; see the notes after the results.", "values": {"filled_shells": {"Cu 3d": {"electrons_per_atom": 9.1, "centre_eV": -2.88, "lower_mark_eV": -4.8, "upper_mark_eV": -0.7}, "F 2p": {"electrons_per_atom": 5.8, "centre_eV": -2.64, "lower_mark_eV": -4.1, "upper_mark_eV": -1.6}}, "shares_within_0.3_eV_of_the_valence_band_top_percent": {"Cu 3d": 57, "F 2p": 40, "Ca 3d": 1, "the rest": 2}, "shares_within_0.3_eV_of_the_conduction_band_bottom_percent": {"Cu 3d": 82, "F 2p": 14, "Ca 3d": 1, "the rest": 3}, "shares_of_the_highest_filled_state_percent": {"Cu 3d": 55, "F 2p": 42, "Ca 3d": 1, "the rest": 2}, "shares_of_the_lowest_empty_state_percent": {"Cu 3d": 82, "F 2p": 12, "Ca 3d": 3, "the rest": 3}, "other_spins_edge_below_the_valence_band_top_eV": 0.54, "other_spins_edge_above_the_conduction_band_bottom_eV": 2.87, "top_and_bottom_have_opposite_spins": false}, "structure": {"cell": {"a": 4.96, "c": 10.343}, "sites": [["Ca", "4e", 0, 0, 0.334], ["Cu", "2a", 0, 0, 0], ["F", "4f", 0.2761, 0.2761, 0], ["F", "8j", 0.3128, 0.3128, 0.3424]], "relaxed_in": "r²SCAN+U (U = 3 eV on Cu)", "starting_structure": "a calculated one from the Alexandria database"}, "ground_state": {"method": "r²SCAN+U", "program": "our DFT code", "energy_above_hull_meV_per_atom": 95, "magnetic_order": "ferromagnetic", "kind_of_order_is_decided_in_this_method": false}, "notes_on_the_results": {"notes": ["The remaining notes are on the crystal's structure and ground state.", "Another structure of this formula, one built by analogy with a form of Sr₂CuF₆, in space group Cmce, lies 91 meV per atom below the crystal.", "The magnetic order is undecided, since the lowest states are too close to rank with confidence.", "The gap depends on the order: in r²SCAN+U and on the same k-points, another state, with opposed spins and no net moment, has a gap that is 0.11 eV wider.", "The electrons with a U may settle in several states, and this is the lowest that a search found in this cell."]}, "run_times": {"this_property": ["Our DFT code, r²SCAN+U single point with density of states, 2 runs (18 atoms, 75 k-points, 726-point k-mesh for the density of states, spin-polarised): 28 to 30 s each on 16 vCPUs (AMD EPYC).", "Of these, the runs added for the analysis of the shells (methods run: r²SCAN+U) used 7.5 vCPU-minutes.", "Of these, the runs added for the analysis of the band edges (methods run: r²SCAN+U) used 8.0 vCPU-minutes.", "A calculation may also rest on runs that weren't added for it."]}}